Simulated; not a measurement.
{"material": "CaAu2", "structure_type": "space group Imma", "space_group": "Imma (74)", "method": "Plane-wave PAW DFT, on a perfect, fully ordered crystal. r²SCAN, PBEsol and RPBE each relaxed it at 0 K within its space group, and searched its primitive cell for a lower electronic or magnetic state. Each keeps its own lattice. The main method is r²SCAN, whose lattice and moments any further method takes, with no such search. Spin–orbit coupling is left out unless it's named. Each film or square line is a flawless single crystal at 295 K, with the bulk's bands, and with walls that are assumed to scatter every electron diffusely. Grain boundaries, liners, surface states and confinement are left out, so the narrowest widths only show that model's limit. It's solved in the relaxation-time approximation, in which each state takes the transport time of the nearest patch of the Fermi surface in the bulk's full Boltzmann solution for scattering by phonons. A mean is over 192 evenly spread orientations, as for long grains in series.", "lab_check": "This model passed its lab check on elemental metals' films. With diffuse faces the main method differed from 16 measured rises in resistivity of thin single-crystal films, of 6 elemental metals and nearly all from one laboratory, by 39% on average (12 too low), where our limit for passing is 50%, and gave about half of the one magnet's. It differed from 12 less certain values by a factor of 1.5 on average. An earlier study of this model missed a stricter limit on more films. Lines are unchecked. No compound has a firm check.", "conventional_cell_by_method": {"r²SCAN": {"a_A": 4.5971, "b_A": 7.079, "c_A": 8.2452}, "PBEsol": {"a_A": 4.5742, "b_A": 6.985, "c_A": 8.1621}, "RPBE": {"a_A": 4.7234, "b_A": 7.2894, "c_A": 8.359}}, "primitive_cell_in_r²SCAN": {"vectors_A": [[-2.2985, 3.5395, 4.1226], [2.2985, -3.5395, 4.1226], [2.2985, 3.5395, -4.1226]], "fractional_sites": [["Ca", 0.2921, 0.0421, 0.25], ["Ca", 0.7079, 0.9579, 0.75], ["Au", 0.7008, 0.6608, 0.04], ["Au", 0.1208, 0.6608, 0.46], ["Au", 0.8792, 0.3392, 0.54], ["Au", 0.2992, 0.3392, 0.96]]}, "largest_difference_from_a_fuller_solution_on_the_Cartesian_axes_at_5_to_20_nm_percent": {"r²SCAN": 1.8, "PBEsol": 2.1, "RPBE": 2.5, "r²SCAN with spin–orbit coupling": 1.7}, "widths_nm": [2, 3, 4, 5, 7, 10, 15, 20, 30, 50], "mean_resistivity_uohm_cm": {"r²SCAN": {"bulk": 13.2, "film": [49.9, 39.0, 33.2, 29.5, 25.1, 21.6, 18.7, 17.3, 15.8, 14.7], "line": [97.5, 69.7, 55.7, 47.2, 37.4, 30.0, 24.2, 21.3, 18.4, 16.2]}, "PBEsol": {"bulk": 11.4, "film": [46.3, 36.0, 30.4, 27.0, 22.8, 19.5, 16.8, 15.4, 14.0, 12.9], "line": [92.6, 65.9, 52.4, 44.2, 34.8, 27.7, 22.1, 19.3, 16.5, 14.3]}, "RPBE": {"bulk": 16.7, "film": [55.8, 44.0, 37.8, 33.8, 29.1, 25.4, 22.4, 20.9, 19.4, 18.3], "line": [104.0, 75.3, 60.7, 51.9, 41.7, 34.0, 28.0, 25.0, 22.0, 19.8]}, "r²SCAN with spin–orbit coupling": {"bulk": 13.9, "film": [51.8, 40.5, 34.5, 30.7, 26.1, 22.5, 19.6, 18.1, 16.6, 15.4], "line": [101.0, 72.0, 57.6, 48.8, 38.8, 31.1, 25.2, 22.2, 19.2, 17.0]}}, "least_and_most_of_the_orientations_tried_in_r²SCAN_uohm_cm": {"film": {"5 nm": [17.0, 39.6], "10 nm": [13.4, 28.1], "20 nm": [11.5, 22.0]}, "line": {"5 nm": [28.6, 59.3], "10 nm": [19.3, 36.7], "20 nm": [14.4, 25.9]}}, "by_top_face_in_r²SCAN_uohm_cm": {"(001), with the current along [100]": {"film": {"5 nm": 21.3, "10 nm": 15.8, "20 nm": 12.8}, "line": {"5 nm": 28.6, "10 nm": 19.3, "20 nm": 14.4}}, "(001), with the current at right angles to [100]": {"film": {"5 nm": 34.2, "10 nm": 26.3, "20 nm": 21.9}, "line": {"5 nm": 50.5, "10 nm": 34.0, "20 nm": 25.5}}, "(100), with the current along [010]": {"film": {"5 nm": 30.6, "10 nm": 24.5, "20 nm": 21.1}, "line": {"5 nm": 50.4, "10 nm": 34.0, "20 nm": 25.5}}, "(100), with the current at right angles to [010]": {"film": {"5 nm": 26.6, "10 nm": 20.1, "20 nm": 16.2}, "line": {"5 nm": 41.2, "10 nm": 26.7, "20 nm": 19.2}}, "(010), with the current along [100]": {"film": {"5 nm": 17.0, "10 nm": 13.4, "20 nm": 11.5}, "line": {"5 nm": 28.6, "10 nm": 19.3, "20 nm": 14.4}}, "(010), with the current at right angles to [100]": {"film": {"5 nm": 24.1, "10 nm": 18.2, "20 nm": 15.1}, "line": {"5 nm": 41.2, "10 nm": 26.7, "20 nm": 19.2}}, "(110), with the current along [1-11]": {"film": {"5 nm": 34.2, "10 nm": 24.1, "20 nm": 18.8}, "line": {"5 nm": 51.4, "10 nm": 32.3, "20 nm": 22.7}}, "(110), with the current at right angles to [1-11]": {"film": {"5 nm": 33.9, "10 nm": 24.0, "20 nm": 18.6}, "line": {"5 nm": 50.7, "10 nm": 31.9, "20 nm": 22.5}}, "(101), with the current along [11-1]": {"film": {"5 nm": 28.7, "10 nm": 21.6, "20 nm": 17.6}, "line": {"5 nm": 51.1, "10 nm": 32.0, "20 nm": 22.5}}, "(101), with the current at right angles to [11-1]": {"film": {"5 nm": 30.7, "10 nm": 23.4, "20 nm": 19.3}, "line": {"5 nm": 57.2, "10 nm": 35.8, "20 nm": 25.1}}, "(011), with the current along [100]": {"film": {"5 nm": 18.9, "10 nm": 14.5, "20 nm": 12.1}, "line": {"5 nm": 28.6, "10 nm": 19.3, "20 nm": 14.5}}, "(011), with the current at right angles to [100]": {"film": {"5 nm": 33.3, "10 nm": 24.2, "20 nm": 19.3}, "line": {"5 nm": 48.8, "10 nm": 32.1, "20 nm": 23.1}}, "(111), with the current along [1-10]": {"film": {"5 nm": 38.1, "10 nm": 26.9, "20 nm": 20.8}, "line": {"5 nm": 58.4, "10 nm": 36.4, "20 nm": 25.3}}, "(111), with the current at right angles to [1-10]": {"film": {"5 nm": 26.0, "10 nm": 19.4, "20 nm": 15.8}, "line": {"5 nm": 40.5, "10 nm": 26.4, "20 nm": 19.1}}}, "mean_resistivity_of_a_10_nm_line": {"range_across_methods_as_percent_of_their_mean": 21.0, "over_copper's_in_the_same_functional": {"r²SCAN": 3.69, "PBEsol": 3.45, "RPBE": 3.92, "r²SCAN with spin–orbit coupling": 3.83}}, "mean_resistivity_of_a_5_nm_line": {"range_across_methods_as_percent_of_their_mean": 16.0, "over_copper's_in_the_same_functional": {"r²SCAN": 3.25, "PBEsol": 3.08, "RPBE": 3.36, "r²SCAN with spin–orbit coupling": 3.37}}, "run_times": ["r²SCAN relaxation of the crystal, with a search for lower electronic states, in the DFT code (6 atoms): 598 s on 32 vCPUs (AMD EPYC 9755).", "PBEsol relaxation of the crystal, with a search for lower electronic states, in the DFT code (6 atoms): 199 s on 32 vCPUs (AMD EPYC).", "RPBE relaxation of the crystal, with a search for lower electronic states, in the DFT code (6 atoms): 330 s on 32 vCPUs (Intel Xeon).", "r²SCAN phonons and phonon-limited resistivity, in the DFT code (6 atoms): 2,579 s on 32 vCPUs (AMD EPYC).", "PBEsol phonons and phonon-limited resistivity, in the DFT code (6 atoms): 2,715 s on 32 vCPUs (Intel Xeon).", "RPBE phonons and phonon-limited resistivity, in the DFT code (6 atoms): 1,214 s on 32 vCPUs (AMD EPYC).", "r²SCAN with spin–orbit coupling phonons and phonon-limited resistivity, in the DFT code (6 atoms): 23,119 s on 32 vCPUs (AMD EPYC)."]}